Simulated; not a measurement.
{"material": "amorphous Si₆₂Mg₁₇Ba₁₁Al₁₀ oxynitride with 20% N", "nominal_atomic_percent": {"Al": 3.97, "Ba": 4.37, "Mg": 6.75, "N": 12.06, "O": 48.23, "Si": 24.62}, "how_its_cells_were_made": "The learned potential PET-MAD-S 1.6 cooled 6 melts of about 100 atoms (starting temperature 3700 to 4300 K) at 80 to 94 K/ps, with its pressure corrected to DFT's, to 45% of their starting temperature, and then to 300 K in a few ps. VASP, in r²SCAN+rVV10 without spin, then relaxed each glass's atoms and volume at 0 K. Springs kept the hot anions from pairing. So fast a quench leaves more disorder than a real glass has, and the composition may really crystallise or unmix.", "cell": "Number 5 of 6. One cell's values scatter about the glass's.", "atoms_in_the_cell": {"Al": 4, "Ba": 5, "Mg": 7, "N": 12, "O": 48, "Si": 24}, "structure": {"method": "A learned potential's quench, last relaxed in r²SCAN+rVV10 by our DFT code.", "cubic_cell_side_angstrom": 11.046, "positions_angstrom": {"Al": [[8.38, 1.54, 7.43], [9.06, 10.31, 5.71], [5.15, 6.35, 1.37], [7.73, 3.84, 3.11]], "Ba": [[8.63, 7.37, 3.06], [6.51, 4.8, 6.16], [0.04, 4.93, 0.21], [0.97, 10.56, 2.38], [2.96, 10.26, 8.6]], "Mg": [[7.32, 4.39, 0.17], [6.56, 8.06, 10.81], [3.78, 10.88, 4.4], [6.54, 0.9, 2.28], [1.54, 3.67, 7.39], [6.75, 10.54, 8.28], [9.57, 1.99, 1.22]], "N": [[2.54, 0.57, 0.24], [2.21, 6.28, 4.44], [9.87, 1.16, 8.52], [8.05, 9.42, 4.58], [5.78, 0.07, 4.05], [4.19, 4.82, 0.91], [2.78, 2.97, 5.94], [7.63, 2.09, 3.94], [10.86, 3.78, 8.47], [9.64, 9.98, 10.21], [5.71, 3.5, 10.12], [0.18, 2.19, 10.92]], "O": [[8.72, 5.62, 7.7], [5.47, 8.68, 5.38], [7.06, 1.39, 8.78], [0.36, 8.12, 3.0], [7.08, 0.75, 6.39], [6.87, 9.95, 10.16], [10.79, 5.63, 3.4], [6.07, 8.82, 2.84], [8.41, 7.64, 9.45], [4.68, 6.82, 7.15], [8.3, 8.78, 0.76], [2.67, 1.3, 3.68], [3.94, 5.37, 9.28], [3.43, 9.5, 2.94], [4.59, 2.0, 1.52], [4.62, 6.3, 3.06], [2.81, 3.25, 10.43], [5.32, 2.4, 5.38], [8.7, 10.19, 7.56], [10.53, 7.35, 0.09], [2.01, 6.02, 2.07], [9.74, 3.42, 4.63], [5.06, 10.63, 1.23], [9.82, 7.77, 7.15], [1.22, 7.73, 6.42], [0.4, 5.07, 5.88], [4.88, 0.92, 10.05], [5.36, 9.28, 7.97], [0.24, 9.7, 8.1], [3.53, 3.89, 3.29], [8.69, 3.71, 1.64], [4.72, 8.04, 0.85], [6.72, 6.28, 0.62], [8.06, 0.57, 0.97], [3.75, 0.39, 6.31], [7.14, 7.51, 7.1], [8.75, 4.28, 9.93], [1.12, 3.48, 3.82], [7.7, 5.25, 4.1], [10.13, 1.3, 3.02], [6.14, 3.74, 2.38], [9.47, 1.04, 5.69], [2.42, 5.6, 7.26], [1.52, 1.74, 8.86], [8.34, 3.27, 7.36], [10.71, 9.68, 5.55], [4.66, 2.36, 7.9], [2.83, 7.78, 8.87]], "Si": [[6.49, 1.3, 4.98], [9.43, 8.31, 10.62], [3.19, 5.63, 3.19], [4.17, 0.76, 0.48], [8.53, 7.19, 7.88], [1.84, 1.9, 10.54], [4.07, 1.97, 6.43], [9.2, 4.21, 8.4], [8.13, 10.33, 0.01], [6.44, 9.55, 4.3], [10.95, 2.24, 9.19], [5.67, 2.11, 9.21], [9.94, 10.55, 8.63], [3.46, 6.51, 8.24], [1.01, 6.73, 3.2], [0.01, 8.73, 6.76], [4.69, 9.2, 2.02], [10.99, 4.38, 4.45], [5.63, 8.15, 6.89], [1.6, 6.22, 6.0], [9.31, 1.85, 4.28], [4.64, 3.57, 1.96], [4.19, 4.2, 10.38], [2.49, 2.75, 4.3]]}}, "density": {"method": "The volume that VASP's r²SCAN+rVV10 gave after the learned potential's quench.", "known_error": "It was 4% from the measured density (root mean square) in 45 oxide glasses and dense films.", "g_per_cm3": 3.17}, "thermal_conductivity": {"method": "Calculated by the harmonic theory of Allen and Feldman, in r²SCAN+rVV10 without spin, by our plane-wave PAW DFT code. That relaxed the cell's atoms again at its volume, to 0.003 eV/Å, and found its force constants by perturbation theory, at 500 eV and Γ. They were interpolated to 4×4×4 wavevectors, with the long-ranged forces of the Born charges. A mode's diffusivity sums its couplings to the others by the heat flux, and we gave that sum's delta function a Gaussian's standard deviation of 1.4 meV, which is four spacings of the lower half of the modes. The modes have Bose–Einstein statistics, and the structure is frozen at every temperature. Anharmonicity, the long free paths of sound waves, any electrons' heat and a film's interfaces are left out.", "known_error": "It usually reads low, and it failed its check on films. For about 55 bulk oxide glasses at room temperature, it gave a median 0.8 of the measured value, and 0.65 to 1.1 for eight in ten. About a quarter of those were measured as diffusivities, which we multiplied by our own heat capacities. For 19 oxide and nitride films the median was 0.8 too, but that range was 0.5 to 1.6, and it predicted the changes between one laboratory's films no better than assuming none. In–Zn and In–Ga–Zn oxides read 0.45 to 0.75, and no oxide of Hf or Zr could be checked. Other temperatures are nearly unchecked, and the cold values can be much lower still, as Si₃N₄'s was at 100 K.", "at_300_k_w_per_m_k": 0.824, "along_x_y_and_z_at_300_k_w_per_m_k": [0.779, 0.907, 0.787], "by_temperature_w_per_m_k": {"100 K": 0.383, "150 K": 0.554, "200 K": 0.676, "250 K": 0.762, "300 K": 0.824, "400 K": 0.908, "500 K": 0.959, "600 K": 0.991}}, "dielectric_response": {"method": "Perturbation theory in r²SCAN+rVV10 by our DFT code, on a shifted 2×2×2 mesh, with the ions' part from the harmonic modes at Γ. One soft mode can dominate that part in a cell.", "known_error": "These weren't themselves checked against measurements. In 356 oxide cells both constants were a median 2% above those of a method in VASP, whose static constant erred by about 25% against measured oxides. That one was 1.6 to 1.8 times too high for five of nine films with much La or Zr, and only 0.4 to 0.6 of the four highest measured constants, those of Nb₂O₅, SrTa₂O₆, LaLuO₃ and a bismuth borate.", "electronic_dielectric_constant": 2.8, "static_dielectric_constant": 8.33, "mean_born_charges_e": {"Al": 2.67, "Ba": 2.66, "Mg": 2.01, "N": -2.09, "O": -1.81, "Si": 3.07}}, "run_times": ["r²SCAN+rVV10 relaxation, perturbation theory with a field and Allen–Feldman sums in our DFT code (100 atoms): 451 s on 16 vCPUs (AMD EPYC)."]}